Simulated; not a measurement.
{"formula": "La3WO7", "space_group": "P2_1/m", "property": "a calculation that gave no result", "of": {"calculation": "magnetocrystalline anisotropy", "settings": {"functional": "r2SCAN", "self-consistent": false}}, "method": {"name": "magnetocrystalline anisotropy, for the crystal as relaxed in r²SCAN+U (U = 3 eV on W)", "program": "dft"}, "notes": ["The remaining notes are on the crystal's structure and ground state.", "The gap in r²SCAN+U may be too narrow, but a U on Mo or W can also open a gap in a crystal that is really a metal.", "The magnetic orders were compared without spin–orbit coupling, which is strong on W, and can change which is lowest.", "r²SCAN+U can choose the wrong magnetic order, or give one to a crystal that really has none.", "A U can give moments to a compound with one d electron that really has none, as it does the metal SrVO₃, and VO₂, whose ions really pair.", "With a U, an order of the d orbitals can distort a crystal far more than it really does."], "caution": "The crystal's structure or ground state is in some doubt; see the notes after the results.", "structure": {"cell": {"a": 6.674, "b": 7.773, "c": 6.779, "beta": 111.59}, "sites": [["La", "2a", 0, 0, 0], ["La", "2e", 0.0828, 0.25, 0.5278], ["La", "2e", 0.5269, 0.25, 0.0772], ["W", "2d", 0.5, 0, 0.5], ["O", "2e", 0.1501, 0.25, 0.8885], ["O", "2e", 0.4281, 0.25, 0.4345], ["O", "2e", 0.9023, 0.25, 0.1631], ["O", "4f", 0.2007, 0.538, 0.4503], ["O", "4f", 0.4269, 0.5329, 0.1839]], "relaxed_in": "r²SCAN+U (U = 3 eV on W)", "starting_structure": "a calculated one from the Alexandria database"}, "ground_state": {"method": "r²SCAN+U", "program": "dft", "energy_above_hull_meV_per_atom": 10, "magnetic_order": "antiferromagnetic"}, "notes_on_the_results": {"notes": ["The anisotropy is not settled, since second variation couldn't be solved, and self-consistent runs alone aren't made for an order of so low a symmetry. The finest k-mesh has 48 points, with a smearing of 0.05 eV.", "The remaining notes are on the crystal's structure and ground state.", "The crystal's relaxation began in space group Cmcm with 22 atoms in the primitive cell, and didn't keep that symmetry.", "The lowest calculated mixture of competing phases rests on the fitted energy of W, with which that metal's compounds are usually off by 0.1 eV for each of its atoms, and seldom by over 0.3. Alloys and other metal-rich compounds of W are left out in r²SCAN+U, and one of them might lower the mixture."]}, "run_times": {"this_calculation": ["r²SCAN single point with force-theorem magnetic anisotropy, stopped by an error (22 atoms, 36 k-points, spin-polarised): 53 s on 16 vCPUs (AMD EPYC).", "r²SCAN single point, 2 runs (22 atoms, spin-polarised): 34 s (36 k-points) and 45 s (48 k-points) on 16 vCPUs (AMD EPYC).", "pymatgen, Ewald sums of magnetic dipoles: 1 s on 4 vCPUs (Intel Xeon).", "Together these used 35 vCPU-minutes."]}}